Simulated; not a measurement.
{"formula": "LiDySe2", "space_group": "R-3m", "property": "relaxed structure and formation energy", "method": {"name": "r²SCAN", "program": "our DFT code", "known_error": "On compounds of trivalent lanthanides with 4f in the core in our tests, it missed measured volumes by 1.5% and five formation enthalpies by 0.1 eV per atom on average. Its competing phases and elements may have used one too. Put on one zero, their energies agreed within 0.13 meV per atom in nine of ten, but about one magnetic run in fifty ended in another state."}, "notes": ["A learned potential took the relaxation's first steps, and DFT finished it. No distortion of lower symmetry was looked for, except any that an order of spins or orbitals brings, so the crystal may be unstable against one.", "The hull is built from a list of measured and predicted phases of these elements, in the same method. Most of those were relaxed by a learned potential and then loosely by DFT, which in a few left the potential's cell as it was.", "Dy is calculated as trivalent, with its 4f electrons held in the core, so their moment and levels are left out. Its PAW file is pslibrary's, regenerated with an added f projector that was set by agreement with VASP.", "The gap in r²SCAN is typically 20 to 30% too narrow, by our tests."], "structure": {"cell": {"a": 4.054, "c": 19.463}, "sites": [["Li", "3a", 0, 0, 0], ["Dy", "3b", 0, 0, 0.5], ["Se", "6c", 0, 0, 0.2504]], "relaxed_in": "r²SCAN", "before_relaxation": {"source": "a calculated one from the Materials Project", "space_group": "R-3m", "cell": {"a": 4.051, "c": 19.376}, "sites": [["Li", "3a", 0, 0, 0], ["Dy", "3b", 0, 0, 0.5], ["Se", "6c", 0, 0, 0.2509]]}}, "values": {"formation_energy_eV_per_atom": -1.959, "energy_above_hull_meV_per_atom": 0, "band_gap_eV": 1.95, "gap_is_direct": false, "least_direct_gap_eV": 3.1, "density_g_per_cm3": 5.89, "volume_Å3_per_atom": 23.09, "magnetic_order_without_4f_moments": "none", "dimensions_of_bonding": 3, "is_polar": false, "nearest_neighbours_Å": {"Li–Se": 2.84, "Dy–Se": 2.85}, "neighbours": {"Li": "6 Se at 2.84 Å [LiSe₆ octahedron]", "Dy": "6 Se at 2.85 Å [DySe₆ octahedron]", "Se": "3 Li at 2.84 Å and 3 Dy at 2.85 Å"}, "lowest_mixture_of_other_formulas": [{"formula": "Dy2Se3", "space_group": "Fddd", "share_of_atoms": 0.625, "formation_energy_eV_per_atom": -2.192, "structure_is_by_analogy": true}, {"formula": "Li2Se", "space_group": "Fm-3m", "share_of_atoms": 0.375, "formation_energy_eV_per_atom": -1.429, "structure_is_from": "the Materials Project"}], "energy_above_that_mixture_meV_per_atom": -53}, "notes_on_the_results": {"notes": ["The formation energy is relative to bcc Li, hcp Dy (with weak ferromagnetic 5d moments in r²SCAN; another order or stacking of that metal may lie slightly lower) and trigonal Se.", "Learned potentials relaxed some other structures of this formula and put them higher, and DFT didn't calculate them, so one may still be lower. The nearest are in space groups I4_1/amd and P4/mmm, and are estimated to lie about 15 and 85 meV per atom higher.", "The relaxed crystal is itself among the listed phases, one from the Materials Project, and the Materials Project or the COD lists a sample in its space group.", "Formation energies here have false steps from one lanthanide to the next. The energy above the hull mostly cancels these steps. These calculations overstate the lanthanides' contraction. In our r²SCAN tests against measured cells, insulators' volumes were typically 2% too large with Pr or Nd and 1 to 2% too small with Dy to Tm, against 0.5% too large with Y, La or Lu.", "No moments survive from a start with parallel spins.", "The band gap is indirect, from a point near k = (0.06, 0.02, 0) to the zone-boundary point k = (0, 0.5, 1). The least direct gap lies at the zone-boundary point k = (0, 0.5, 1). Here k is in the reciprocal axes of the conventional cell."]}, "run_times": {"relaxation_and_ground_state": ["The learned potential PET-OMat, first guess at the structure, which DFT may not use (4 atoms): 11 s on 4 vCPUs (Intel Xeon).", "Our DFT code, r²SCAN single point, 2 runs (4 atoms): 6 s (108 k-points, spin-polarised) and 8 s (500 k-points) on 4 vCPUs (Intel Xeon).", "Our DFT code, r²SCAN relaxation (4 atoms, 108 k-points, 5 steps): 7 s on 4 vCPUs (Intel Xeon).", "Our DFT code, r²SCAN single point with band energies, 4 runs (4 atoms, 108 k-points): from 5 s (bands at 15 k-points) to 8 s (bands at 68 k-points) on 4 vCPUs (Intel Xeon), summing to 26 s.", "Together these used 3.9 vCPU-minutes."]}}